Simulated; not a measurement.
{"formula": "MgS", "space_group": "R3m", "property": "Seebeck coefficient against doping and temperature", "of": {"carriers": "holes"}, "method": {"name": "Boltzmann equation at a constant relaxation time, on r²SCAN's bands with spin–orbit coupling", "program": "The DFT code and BoltzTraP2 26.3.1", "known_error": "In our only tests with gaps over 1 eV in r²SCAN, on three oxides and TiCoSb, whose gaps reach 2.2 eV, it fell short of all 14 measured coefficients, typically by a third. Our checks add no k-points between the lines that a note describes, so a value can occasionally be off by several times what they show, above all where many bands cross near an edge, as in a supercell."}, "notes": ["Each mass is that of one parabolic band with as many holes and the same conductivity or Seebeck coefficient.", "The values without an axis are for grains of all orientations side by side.", "While one sign of carrier conducts, the coefficient depends on how the relaxation time changes with energy, and not on its length. The second set of values has scattering in proportion to the density of states, which in doped crystals missed measurements by more, nearly always falling short, and sometimes had the wrong sign.", "Doping only moves the Fermi level in the static crystal's bands, which is crude at 10²¹ per cm³. Phonon drag and polarons are left out, and whether the crystal can be so doped or so heated isn't calculated.", "The remaining notes are on the crystal's structure and ground state.", "The gap in r²SCAN is typically 20 to 30% too narrow, by our tests."], "caution": "Some of these results are doubtful; see the notes after them.", "structure": {"cell": {"a": 4.019, "c": 29.198}, "sites": [["Mg", "3a", 0, 0, 0], ["Mg", "3a", 0, 0, 0.2217], ["Mg", "3a", 0, 0, 0.4442], ["S", "3a", 0, 0, 0.084], ["S", "3a", 0, 0, 0.306], ["S", "3a", 0, 0, 0.5282]], "relaxed_in": "r²SCAN", "starting_structure": "a calculated one from the Alexandria database"}, "values": {"net_doping_per_cm3": [1e+18, 1e+19, 1e+20, 1e+21], "seebeck_coefficient_microvolt_per_K": {"300 K": [597, 401, 223, 113], "600 K": [747, 549, 356, 188], "900 K": [822, 624, 427, 242]}, "seebeck_coefficient_with_scattering_by_density_of_states_microvolt_per_K": {"300 K": [504, 308, 128, 47], "600 K": [634, 437, 245, 103], "900 K": [716, 518, 324, 153]}, "seebeck_coefficient_by_axis_microvolt_per_K": {"a": {"300 K": [648, 452, 268, 132], "600 K": [786, 588, 392, 211], "900 K": [849, 651, 454, 262]}, "c": {"300 K": [571, 374, 194, 89], "600 K": [708, 510, 317, 155], "900 K": [784, 586, 390, 208]}}, "conductivity_over_relaxation_time_1e18_per_ohm_m_s": {"300 K": [0.016, 0.16, 1.4, 11], "600 K": [0.012, 0.12, 1.2, 11], "900 K": [0.011, 0.11, 1.1, 10]}, "conductivity_over_relaxation_time_by_axis_1e18_per_ohm_m_s": {"a": {"300 K": [0.0082, 0.082, 0.83, 9.1], "600 K": [0.0091, 0.091, 0.92, 9.6], "900 K": [0.0095, 0.095, 0.95, 9.6]}, "c": {"300 K": [0.031, 0.31, 2.6, 15], "600 K": [0.018, 0.18, 1.7, 14], "900 K": [0.013, 0.13, 1.3, 11]}}, "fermi_level_below_the_valence_band_top_eV": {"300 K": [-0.11, -0.05, 0.01, 0.12], "600 K": [-0.3, -0.18, -0.06, 0.08], "900 K": [-0.52, -0.34, -0.16, 0.04]}, "conductivity_mass_in_electron_masses": {"300 K": [1.8, 1.8, 2.0, 2.5], "600 K": [2.3, 2.3, 2.4, 2.6], "900 K": [2.6, 2.6, 2.6, 2.8]}, "seebeck_mass_in_electron_masses": {"300 K": [2.2, 2.3, 2.5, 4.2], "600 K": [3.6, 3.6, 3.7, 4.3], "900 K": [4.3, 4.3, 4.3, 4.6]}, "highest_power_factor_over_relaxation_time_1e10_W_per_m_K2_s": {"300 K": 14, "600 K": 38, "900 K": 60}, "doping_at_that_power_factor_per_cm3": {"300 K": 1e+21, "600 K": 1e+21, "900 K": 1e+21}, "seebeck_coefficient_at_that_power_factor_microvolt_per_K": {"300 K": 113, "600 K": 188, "900 K": 242}, "gap_of_these_bands_eV": 4.13}, "ground_state": {"method": "r²SCAN", "program": "dft", "energy_above_hull_meV_per_atom": 26, "magnetic_order": "none"}, "notes_on_the_results": {"notes": ["The bands have a gap of 4.13 eV, against a gap of 4.15 eV without spin–orbit coupling.", "Within 0.3 eV of their top, the valence bands have maxima at Γ (one valley), at Γ (one valley, 0.06 eV lower), at Γ (one valley, 0.12 eV lower), at the zone-boundary point k = (0, 0, 1.5) (one valley, 0.16 eV lower) and further off at other points. Here k is in the reciprocal axes of the conventional cell. Valleys with a barrier of under 15 meV between them count as one. Where two bands cross, the interpolation can make the crossing look like a valley.", "The sums count the calculated bands' states within 1.2 eV of the band edges, with BoltzTraP2's limit on the Fermi function's argument (fd._FD_XMAX) set to 60. For the second set, our script finds the mean squared velocity at each energy in bins of 0.005 meV, on up to eight randomly shifted k-meshes.", "BoltzTraP2 interpolated the bands from 611 k-points that symmetry leaves distinct, and misses further points near the edges by about 1 meV. The crystal's lattice planes lie up to 9.7 Å apart, so each k-point near a band edge was put on a line of 16 across the zone, at right angles to those planes. As a check, the sums were repeated with lines of half as many, and with a Fourier series that is smoother from one line to the next, each time with other random shifts. That changes the given tables of Seebeck coefficients and conductivities by 2% or less, with a coefficient's size taken as at least 86 μV/K and at most 500.", "The highest power factor is sought among the dopings of 10¹⁷ to 10²¹ per cm³ that give the coefficient the carriers' own sign, and leave the Fermi level within 0.5 eV of the gap. At 300, 600 and 900 K it is still rising at one of those limits.", "The remaining notes are on the crystal's structure and ground state.", "The crystal lies 26 meV per atom above another structure of this formula, a measured one (COD 9008672) in space group Fm-3m."]}, "run_times": {"this_property": ["r²SCAN+SOC single point with band energies, 2 runs (6 atoms, 100 k-points): 8 s (bands at 48 k-points) and 9 s (bands at 57 k-points) on 16 vCPUs (AMD EPYC).", "r²SCAN+SOC single point with band energies (6 atoms, 100 k-points, bands at 12 k-points): 12 s on 4 vCPUs (AMD EPYC).", "r²SCAN+SOC single point with band energies, 3 runs (6 atoms, 100 k-points, bands at 176 k-points): 55 to 94 s each on 4 vCPUs (Intel Xeon), summing to 3.5 min.", "BoltzTraP2, band interpolation and Boltzmann transport, 3 runs (6 atoms, 20 bands): from 64 s (311 irreducible k-points) to 72 s (611 irreducible k-points) on 4 vCPUs (AMD EPYC), summing to 3.4 min.", "BoltzTraP2, band interpolation and search for valleys (6 atoms, 20 bands, 89 irreducible k-points): 7 s on 4 vCPUs (AMD EPYC).", "Together these used 33 vCPU-minutes."]}}